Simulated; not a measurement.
{"formula": "GaTiSnCl6", "space_group": "C2", "property": "effective masses", "method": {"name": "r²SCAN+U+rVV10 without spin–orbit coupling or phonons, as the bare bands' conductivity masses, averaged over each edge's carriers at 300 K", "program": "The DFT code and BoltzTraP2 26.3.1"}, "notes": ["A carrier's mass is the harmonic mean over directions.", "The distance to the next band is the least at one k-point, among the states within 0.1 eV of the edge.", "A density-of-states mass is that of one band with both spins which would hold as many carriers.", "The moments are held in their order, which a real crystal may have lost at 300 K. Another order, even of nearly the same energy, can halve or double a heavy mass.", "These masses can depend strongly on the U, and with the same U two codes differed by a quarter in one of our tests. Real carriers in such a crystal may hop as small polarons, which are left out.", "Coordinates of k are in the reciprocal axes of the conventional cell.", "The remaining notes are on the crystal's structure and ground state.", "In our tests on five chlorides and bromides, the gap in r²SCAN with a U was up to 1.5 eV too narrow.", "r²SCAN+U+rVV10 can choose the wrong magnetic order, or give one to a crystal that really has none.", "A U can give moments to a compound with one d electron that really has none, as it does the metal SrVO₃, and VO₂, whose ions really pair.", "With a U, an order of the d orbitals can distort a crystal far more than it really does."], "caution": "Some of these results are doubtful; see the notes after them.", "values": {"electron_mass_mₑ": 12, "electron_masses_by_direction_mₑ": {"at 18° from a": 6.7, "at 18° from the normal to the ab plane": 15, "along b": 23}, "electron_density_of_states_mass_mₑ": 10, "effective_density_of_conduction_states_at_300_K_per_cm3": 8.2e+20, "conduction_bottom_at": "near k = (0.37, 0.03, −0.05)", "distance_to_the_next_conduction_band_of_its_spin_eV": 0.01, "distance_to_the_conduction_bottom_of_the_other_spin_eV": 0.6, "hole_mass_mₑ": 2.1, "hole_masses_by_direction_mₑ": {"at 21° from [101]": 1.6, "along b": 2.0, "at 10° from [10−1]": 3.8}, "hole_density_of_states_mass_mₑ": 1.4, "effective_density_of_valence_states_at_300_K_per_cm3": 4.4e+19, "valence_top_at": "zone-boundary point k = (0, 1, 0)", "distance_to_the_next_valence_band_of_its_spin_eV": 1.0, "distance_to_the_valence_top_of_the_other_spin_eV": 0.62}, "structure": {"cell": {"a": 7.357, "b": 11.058, "c": 6.077, "beta": 91.56}, "sites": [["Ga", "2a", 0, 0, 0], ["Ti", "2b", 0, 0.3227, 0.5], ["Sn", "2b", 0, 0.6714, 0.5], ["Cl", "4c", 0.1461, 0.4861, 0.7252], ["Cl", "4c", 0.1669, 0.1682, 0.723], ["Cl", "4c", 0.2371, 0.3212, 0.2442]], "relaxed_in": "r²SCAN+U+rVV10 (U = 1.4 eV on Ti)", "starting_structure": "a calculated one from the Alexandria database"}, "ground_state": {"method": "r²SCAN+U+rVV10", "program": "dft", "energy_above_hull_meV_per_atom": 85, "magnetic_order": "ferromagnetic", "kind_of_order_is_decided_in_this_method": false}, "notes_on_the_results": {"notes": ["HSE06 puts the conduction bottom near k = (0.69, 0, −0.4), so the electrons' masses may differ from these.", "The remaining notes are on the crystal's structure and ground state.", "The crystal's relaxation began in space group P312 with 9 atoms in the primitive cell, and didn't keep that symmetry.", "The magnetic order is undecided, since the lowest states are too close to rank with confidence.", "The gap depends on the order: in r²SCAN+U+rVV10 and on the same k-points, another state, with opposed spins and no net moment, has a gap that is 0.16 eV wider."], "on_the_method": {"known_error": "We have no test on magnets or on bands as narrow as its electrons', whose masses depend strongly on the functional and the U, and whose real carriers often hop as small polarons."}}, "run_times": {"this_property": ["r²SCAN+U+rVV10 single point with band energies, 6 runs (9 atoms, 192 k-points, spin-polarised): from 14 s (bands at 1 k-point) to 23 s (bands at 320 k-points) on 16 vCPUs, summing to 1.9 min.", "BoltzTraP2, band interpolation and Boltzmann transport (9 atoms, 3 bands, 484 irreducible k-points): 4 s on 4 vCPUs (AMD EPYC).", "Together these used 31 vCPU-minutes."]}}